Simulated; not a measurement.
{"material": "amorphous SiO₂/largely crystalline HfO₂ with an oxide layer of 75% Lu and 25% Pm", "family": "dipole layers between amorphous silica and largely crystalline hafnia", "design": {"dopant": "Pm", "codopant": "Lu", "share": 75}, "added_cations_1e14_per_cm2": {"Lu": 5.44, "Pm": 1.81}, "method": "Learned potentials made this structure. NEP89 quenched the two films, and PET-MAD relaxed them, and then, with every mass set to 25 u, melted the middle of the stack at 5000 K, held it at 3200 K for 4.5 ps, cooled it to 1400 K in 9 ps and then to 100 K, and relaxed it. r²SCAN in our DFT code at 500 eV (PAW, Γ point, dipole correction) then relaxed it for up to 12 steps, towards 0.12 eV/Å. Atoms tagged 0 stayed where the potentials put them, and those tagged 2 moved as one body. The undoped stacks' and crystalline oxides' values were calculated beforehand in our DFT code, with the same PAW files. A threshold shift is the vacuum step of a blank, which is the same stack with a layer of HfO₂, less this stack's. The learned potential is poor for open 4f shells, so it melted La in place of Pm, and only the DFT relaxation tells the two apart. There Pm is trivalent, with its 4f electrons held in the core, so their levels are left out of the gap.", "check_against_measurements": "This method missed its check: for six elements, differences between mean shifts were 0.32 V off, where 0.25 was allowed and predicting no change gives 0.44. That supports a large change's direction, and not its size. The other quantities are unchecked. No measured shift was compared for Lu. No measured shift was compared for Pm.", "limits": "There is no silicon channel, gate metal or fixed charge, and the layer was put at the interface by hand. The potentials have no explicit long-range electrostatics. PET-MAD's energies favour large dipoles more than r²SCAN's do, so it probably exaggerates differences between layers. The slab's free faces can set its gap. The melt's height is fixed by an assumed volume for each oxide, which the added thickness mostly repeats.", "note": "This is one small glass. Its step scatters from glass to glass by 0.6 to 1.2 V, depending on the layer, so only the mean of many is a prediction. A state's shares are as our DFT code divides it among the atoms, and another division would give other shares.", "caution": "Some of these results are doubtful; see the notes after them.", "zero_of_the_shifts": "The blank only adds HfO₂ to HfO₂, which should shift nothing, yet its vacuum step lies 0.26 ± 0.05 V from that of the stack with no layer, for an unknown cause. So the zero of these shifts is unsure by about that much, and those from the blank were mostly more negative than the measured ones.", "threshold_shift_of_all_cells_V": {"mean": -0.288, "standard_error": 0.068, "cells": 128, "mean_from_the_stack_with_no_layer": -0.024}, "r2SCAN": {"vacuum_step_hafnia_less_silica_eV": -1.017, "slab_gap_eV": 4.251, "highest_filled_state_shares": {"O": 0.91, "Si": 0.0, "Hf": 0.02, "Lu": 0.07, "Pm": 0.0}, "lowest_empty_state_shares": {"O": 0.57, "Si": 0.03, "Hf": 0.2, "Lu": 0.16, "Pm": 0.05}, "threshold_shift_V": -0.591, "largest_force_left_eV_per_angstrom": 0.111, "dopants": {"Lu": {"effective_coordination_number": 5.48, "oxygen_bond_angstrom": 2.208, "share_of_its_oxygens_on_Si": 0.36, "share_of_its_oxygens_on_Hf": 0.68}, "Pm": {"effective_coordination_number": 4.93, "oxygen_bond_angstrom": 2.353, "share_of_its_oxygens_on_Si": 0.2, "share_of_its_oxygens_on_Hf": 0.7}}, "Si_O_Si_bridges": 43, "oxygens_on_one_Si": 10, "O_O_bonds": 0}, "structure_from_the_learned_potentials": {"cell_angstrom": [10.5, 10.5, 29.0], "elements": "O O O Si O Si O Si O O O Si Si O Si O Si O O Si O O O Si Si O O O Si Si O Si O Si O Si O Si O Si O O Si O Si O O O O Si O O O O O O O O O O Si O Si O Si O O O O O Si O Hf Hf O Hf O O O O O O Hf O Hf Hf O Hf O Hf O O O O O Hf Hf Hf O O Hf O Hf O O O O Hf Hf O O O Hf O O O Hf O O Hf O O O Hf O O O O O O Hf O Hf O O O Hf O O Hf O O Hf O O O O O Lu Lu Pm Lu Lu O O O Lu Lu O Pm O O O O", "tags": "11101001101000111110100100000011100101010110010010110101001111001000111022211212212212111122111211121212112121212212112221222121211121221212122111111111111111111111", "positions_angstrom": [[2.429, 5.96, 9.894], [4.275, 2.825, 13.18], [4.826, 0.295, 9.859], [3.048, 6.274, 8.44], [7.732, 6.075, 12.114], [3.704, 4.766, 5.975], [3.866, 1.414, 7.486], [3.123, 1.725, 13.49], [1.661, 8.913, 12.396], [5.513, 8.206, 5.361], [4.555, 6.829, 16.118], [8.765, 9.824, 6.293], [5.03, 0.634, 8.302], [2.208, 0.648, 5.537], [2.704, 9.777, 11.57], [1.749, 2.499, 14.018], [5.673, 7.279, 9.014], [6.602, 10.26, 11.879], [8.35, 1.444, 9.855], [8.962, 6.721, 6.484], [5.992, 6.008, 9.968], [8.94, 5.704, 7.764], [10.147, 10.12, 5.449], [2.269, 5.031, 11.198], [7.987, 1.631, 8.28], [7.657, 6.452, 5.514], [0.04, 3.918, 8.921], [5.44, 9.821, 7.411], [5.764, 9.775, 5.804], [8.961, 4.293, 8.561], [3.583, 0.865, 14.803], [5.497, 9.673, 10.839], [1.325, 1.611, 8.865], [3.611, 1.467, 5.885], [2.461, 5.691, 5.372], [4.034, 5.577, 15.234], [8.666, 0.412, 7.483], [9.548, 0.792, 10.698], [1.766, 6.825, 7.619], [1.178, 10.486, 9.013], [6.324, 6.992, 7.558], [8.098, 4.458, 9.928], [4.844, 4.269, 12.7], [6.371, 1.542, 8.353], [6.106, 6.777, 5.952], [7.866, 8.768, 13.763], [8.414, 3.063, 7.631], [5.112, 5.533, 5.549], [2.317, 9.899, 9.988], [1.471, 6.856, 6.01], [6.185, 8.56, 9.881], [10.28, 10.197, 9.779], [4.819, 0.511, 5.209], [5.163, 5.249, 14.011], [8.879, 8.308, 6.889], [6.148, 4.085, 11.773], [3.632, 4.993, 7.596], [3.628, 3.132, 5.563], [1.158, 5.47, 12.288], [10.497, 2.074, 11.049], [7.839, 10.15, 12.934], [4.212, 9.128, 11.67], [1.202, 9.896, 5.955], [1.726, 8.403, 5.476], [7.051, 5.215, 10.952], [1.096, 9.805, 7.56], [4.09, 7.516, 8.639], [7.354, 10.024, 5.476], [9.218, 0.05, 12.1], [2.038, 3.527, 10.629], [0.84, 2.821, 9.837], [10.402, 6.494, 5.742], [4.137, 9.396, 23.357], [9.394, 9.391, 23.369], [5.284, 0.643, 23.791], [2.931, 9.348, 19.658], [0.976, 4.091, 16.403], [0.358, 2.391, 21.973], [4.169, 2.098, 17.787], [5.61, 5.895, 21.972], [5.28, 4.146, 23.787], [6.438, 5.988, 18.297], [4.133, 5.892, 23.357], [8.14, 2.391, 21.786], [2.84, 9.921, 16.098], [1.475, 0.643, 22.255], [9.477, 5.871, 18.155], [0.358, 4.223, 18.426], [7.155, 7.711, 16.164], [8.035, 5.75, 19.612], [0.361, 9.393, 21.974], [8.135, 5.895, 21.786], [1.69, 0.56, 20.09], [1.538, 2.35, 18.272], [1.659, 4.141, 20.125], [1.47, 7.642, 22.251], [5.683, 0.681, 18.216], [3.047, 2.318, 19.62], [7.468, 7.666, 20.12], [2.844, 0.648, 23.73], [0.228, 0.549, 18.063], [0.037, 7.637, 23.785], [2.977, 5.941, 19.667], [5.28, 7.643, 23.788], [6.911, 4.12, 20.148], [6.896, 2.426, 18.193], [8.098, 0.643, 23.748], [5.67, 7.704, 17.558], [4.135, 2.392, 23.359], [4.219, 0.478, 19.695], [2.883, 5.89, 21.768], [9.44, 4.119, 19.94], [1.471, 4.141, 22.252], [2.889, 9.404, 21.77], [8.043, 0.735, 14.141], [5.615, 9.396, 21.978], [8.288, 2.483, 19.688], [9.762, 9.127, 18.384], [2.84, 4.144, 23.726], [9.392, 2.389, 23.369], [0.355, 5.89, 21.969], [9.452, 0.782, 19.648], [8.095, 7.644, 23.743], [6.725, 4.144, 22.268], [0.037, 4.14, 23.787], [4.161, 7.607, 19.126], [2.888, 2.391, 21.769], [7.136, 4.143, 16.049], [2.841, 7.645, 23.72], [1.802, 8.468, 15.356], [8.242, 9.519, 19.661], [4.061, 4.226, 19.352], [9.389, 5.889, 23.368], [6.927, 0.648, 20.071], [8.094, 4.142, 23.742], [8.144, 9.401, 21.787], [8.028, 2.452, 16.254], [0.041, 0.64, 23.79], [1.84, 9.569, 17.912], [6.73, 0.644, 22.272], [6.892, 9.445, 18.111], [5.614, 2.393, 21.979], [6.725, 7.644, 22.269], [1.776, 7.692, 20.182], [6.539, 0.975, 16.298], [2.572, 5.767, 14.58], [1.718, 5.854, 18.154], [4.519, 9.599, 17.193], [10.311, 1.101, 14.475], [7.647, 9.761, 15.822], [7.687, 6.274, 14.411], [2.575, 2.692, 16.331], [1.337, 7.267, 13.6], [9.496, 2.947, 14.785], [3.717, 5.065, 11.897], [2.779, 0.788, 12.228], [0.57, 4.429, 14.39], [5.57, 4.081, 17.766], [10.153, 6.401, 14.701], [0.383, 7.428, 17.147], [1.342, 0.827, 16.141], [4.064, 4.261, 16.179], [9.443, 2.646, 17.803], [9.399, 0.397, 16.36]]}, "structure_after_r2SCAN": {"cell_angstrom": [10.5, 10.5, 29.0], "elements": "O O O Si O Si O Si O O O Si Si O Si O Si O O Si O O O Si Si O O O Si Si O Si O Si O Si O Si O Si O O Si O Si O O O O Si O O O O O O O O O O Si O Si O Si O O O O O Si O Hf Hf O Hf O O O O O O Hf O Hf Hf O Hf O Hf O O O O O Hf Hf Hf O O Hf O Hf O O O O Hf Hf O O O Hf O O O Hf O O Hf O O O Hf O O O O O O Hf O Hf O O O Hf O O Hf O O Hf O O O O O Lu Lu Pm Lu Lu O O O Lu Lu O Pm O O O O", "tags": "11101001101000111110100100000011100101010110010010110101001111001000111022211212212212111122111211121212112121212212112221222121211121221212122111111111111111111111", "positions_angstrom": [[2.404, 5.982, 9.874], [4.243, 2.715, 13.072], [4.822, 0.28, 9.851], [3.048, 6.274, 8.44], [7.684, 5.913, 12.157], [3.704, 4.766, 5.975], [3.866, 1.414, 7.486], [3.095, 1.583, 13.264], [1.646, 8.831, 12.242], [5.513, 8.206, 5.361], [4.205, 6.862, 15.84], [8.765, 9.824, 6.293], [5.03, 0.634, 8.302], [2.208, 0.648, 5.537], [2.717, 9.667, 11.426], [1.722, 2.359, 13.779], [5.672, 7.26, 9.009], [6.605, 10.228, 11.808], [8.375, 1.457, 9.844], [8.962, 6.721, 6.484], [5.983, 5.994, 9.968], [8.94, 5.704, 7.764], [10.147, 10.12, 5.449], [2.245, 4.948, 11.082], [7.987, 1.631, 8.28], [7.657, 6.452, 5.514], [0.04, 3.918, 8.921], [5.44, 9.821, 7.411], [5.764, 9.775, 5.804], [8.961, 4.293, 8.561], [3.505, 0.616, 14.511], [5.501, 9.634, 10.788], [1.309, 1.568, 8.807], [3.611, 1.467, 5.885], [2.461, 5.691, 5.372], [3.828, 5.527, 15.012], [8.666, 0.412, 7.483], [9.587, 0.844, 10.682], [1.766, 6.825, 7.619], [1.184, 10.452, 9.003], [6.324, 6.992, 7.558], [8.086, 4.435, 9.914], [4.786, 4.176, 12.602], [6.371, 1.542, 8.353], [6.106, 6.777, 5.952], [8.106, 8.828, 13.636], [8.414, 3.063, 7.631], [5.112, 5.533, 5.549], [2.363, 9.766, 9.841], [1.471, 6.856, 6.01], [6.222, 8.551, 9.828], [10.32, 10.193, 9.839], [4.819, 0.511, 5.209], [5.058, 5.182, 13.894], [8.879, 8.308, 6.889], [6.078, 3.98, 11.663], [3.632, 4.993, 7.596], [3.628, 3.132, 5.563], [1.019, 5.302, 12.065], [10.547, 2.117, 11.005], [7.817, 10.203, 12.874], [4.224, 9.036, 11.596], [1.202, 9.896, 5.955], [1.726, 8.403, 5.476], [7.014, 5.145, 10.936], [1.096, 9.805, 7.56], [4.09, 7.516, 8.639], [7.354, 10.024, 5.476], [9.233, 0.197, 12.121], [2.154, 3.466, 10.436], [0.876, 2.802, 9.757], [10.402, 6.494, 5.742], [4.011, 9.173, 22.95], [9.268, 9.168, 22.962], [5.158, 0.42, 23.384], [2.838, 9.134, 19.225], [0.891, 3.878, 16.079], [0.232, 2.168, 21.565], [4.075, 1.92, 17.447], [5.483, 5.672, 21.565], [5.154, 3.923, 23.379], [6.299, 5.777, 17.884], [4.007, 5.669, 22.949], [8.014, 2.168, 21.379], [2.691, 9.669, 15.776], [1.349, 0.42, 21.847], [9.323, 5.664, 17.743], [0.211, 4.032, 18.044], [6.885, 7.477, 15.771], [7.904, 5.532, 19.205], [0.234, 9.17, 21.567], [8.009, 5.672, 21.378], [1.528, 0.317, 19.669], [1.411, 2.145, 17.917], [1.513, 3.936, 19.734], [1.344, 7.419, 21.843], [5.53, 0.463, 17.911], [2.923, 2.129, 19.262], [7.338, 7.432, 19.73], [2.718, 0.425, 23.323], [0.157, 0.356, 17.729], [-0.089, 7.414, 23.377], [2.823, 5.73, 19.287], [5.153, 7.42, 23.38], [6.769, 3.891, 19.7], [6.786, 2.174, 17.779], [7.972, 0.42, 23.34], [5.486, 7.504, 17.26], [4.008, 2.169, 22.952], [4.065, 0.328, 19.414], [2.757, 5.666, 21.36], [9.301, 3.923, 19.575], [1.345, 3.918, 21.845], [2.763, 9.181, 21.362], [7.824, 0.823, 14.032], [5.489, 9.173, 21.57], [8.181, 2.27, 19.268], [9.452, 8.883, 17.804], [2.714, 3.921, 23.318], [9.266, 2.166, 22.962], [0.229, 5.667, 21.562], [9.311, 0.532, 19.238], [7.968, 7.42, 23.335], [6.599, 3.92, 21.861], [-0.089, 3.917, 23.38], [4.056, 7.344, 18.846], [2.761, 2.168, 21.361], [6.997, 3.884, 15.65], [2.715, 7.422, 23.312], [1.536, 8.287, 15.068], [8.095, 9.286, 19.263], [3.929, 4.012, 19.027], [9.263, 5.666, 22.961], [6.803, 0.425, 19.679], [7.968, 3.919, 23.335], [8.018, 9.178, 21.379], [7.872, 2.144, 15.83], [-0.085, 0.417, 23.382], [1.61, 9.288, 17.556], [6.603, 0.421, 21.864], [6.672, 9.167, 17.806], [5.488, 2.17, 21.571], [6.598, 7.421, 21.862], [1.636, 7.498, 19.776], [6.393, 0.576, 16.029], [2.392, 5.666, 14.295], [1.564, 5.672, 17.784], [4.206, 9.401, 17.119], [10.283, 0.982, 14.187], [7.698, 9.464, 15.695], [7.607, 5.841, 14.415], [2.5, 2.523, 16.022], [1.08, 7.15, 13.333], [9.415, 2.819, 14.455], [3.656, 4.992, 11.829], [2.76, 0.721, 11.955], [0.45, 4.27, 14.105], [5.46, 3.843, 17.485], [9.987, 6.209, 14.572], [0.267, 7.224, 16.818], [1.299, 0.624, 15.826], [3.887, 4.228, 15.983], [9.302, 2.488, 17.436], [9.346, 0.334, 16.033]]}, "notes_on_the_results": {"known_limit": "Where our DFT code holds a lanthanide's 4f shell in the core, it uses pslibrary's PAW files with an added f projector. That projector was set by agreement with VASP, so a repeat in VASP isn't wholly independent. "}, "run_times": ["melt and quench of 2 cells with the learned potential PET-MAD, 64 runs (164 atoms): 2,552 to 5,030 s each on 4 vCPUs (AMD EPYC, Intel Xeon).", "r²SCAN relaxation in our DFT code, 128 runs (164 atoms): 147 to 1,136 s each on 16 vCPUs (AMD EPYC, Intel Xeon).", "HSE06 single point in our DFT code, 4 runs (164 atoms): 464 to 1,301 s each on 16 vCPUs (AMD EPYC, Intel Xeon)."]}